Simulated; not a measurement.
{"series": "Mo on Zn in Zn₂SnO₄", "what_changes": "the dopant's concentration, and with it the shape of its ordered array", "about": "These values are gathered from the members' own records, and the series may have further members that aren't given here. A pair of members is compared in the methods that have both. The methods disagree on it if two put it in opposite orders, each by more than any stated margin, and it's otherwise too close to tell if one is within that margin. Signs are counted likewise. A percentage is null where the mean size is within the margin. Agreement between methods doesn't show that they're right.", "quantities": [{"quantity": "free electrons for each dopant, with holes negative", "methods_and_checks": ["Plane-wave PAW calculations in VASP 6.6.1 (our patched build) of ordered supercells with the undoped lattice, on r²SCAN's structures (with rVV10 in a layered host), with no spin–orbit coupling. Our own script unfolds their bands onto the host's."], "members": [{"member": "3.12% of the Zn sites (7.7×10²⁰ cm⁻³)", "note": "It takes the site Zn 4a, beside 6 O. In r²SCAN, TASK and LAK it has a moment.", "r²SCAN": 1.0, "TASK": 1.0, "LAK": 1.0}, {"member": "6.25% of the Zn sites (1.5×10²¹ cm⁻³)", "note": "It takes the site Zn 4a, beside 6 O. In HSE06, r²SCAN, TASK and LAK it has a moment.", "HSE06": 1.0, "r²SCAN": 1.0, "TASK": 1.0, "LAK": 1.0}, {"member": "12.5% of the Zn sites (3.1×10²¹ cm⁻³)", "note": "It takes the site Zn 4a, beside 6 O. In HSE06, r²SCAN, TASK and LAK it has a moment. In HSE06, r²SCAN, TASK and LAK its effect on the Fermi level is uncertain. In HSE06, r²SCAN, TASK and LAK a band edge isn't well defined.", "HSE06": 1.0, "r²SCAN": 1.0, "TASK": 1.0, "LAK": 1.0}], "agreement": {"margin": 0.15, "all methods": {"on_each_member's_sign": {"agree": 3, "disagree": 0}, "on_each_pair's_order": {"agree": 0, "disagree": 0, "too_close_to_tell": 3}}, "TASK against r²SCAN": {"on_each_member's_sign": {"agree": 3, "disagree": 0}, "on_each_pair's_order": {"agree": 0, "disagree": 0, "too_close_to_tell": 3}, "mean_difference": 0.0, "mean_absolute_difference_as_percent_of_the_mean_size": 0.0, "mean_absolute_difference_in_changes_between_members_as_percent_of_their_mean_size": null}, "LAK against r²SCAN": {"on_each_member's_sign": {"agree": 3, "disagree": 0}, "on_each_pair's_order": {"agree": 0, "disagree": 0, "too_close_to_tell": 3}, "mean_difference": 0.0, "mean_absolute_difference_as_percent_of_the_mean_size": 0.0, "mean_absolute_difference_in_changes_between_members_as_percent_of_their_mean_size": null}, "HSE06 against r²SCAN": {"on_each_member's_sign": {"agree": 2, "disagree": 0}, "on_each_pair's_order": {"agree": 0, "disagree": 0, "too_close_to_tell": 1}, "mean_difference": 0.0, "mean_absolute_difference_as_percent_of_the_mean_size": 0.0, "mean_absolute_difference_in_changes_between_members_as_percent_of_their_mean_size": null}}}, {"quantity": "the change in the gap between the host's band edges, at the undoped lattice, in eV", "methods_and_checks": ["Plane-wave PAW calculations in VASP 6.6.1 (our patched build) of ordered supercells with the undoped lattice, on r²SCAN's structures (with rVV10 in a layered host), with no spin–orbit coupling. Our own script unfolds their bands onto the host's. None of these functionals has the carriers' dynamical screening, which narrows a real doped crystal's gap, and only the hybrid has part of their exchange. The gap's narrowing by carriers missed our check: for Si in β-Ga₂O₃ and Zn in GaAs, HSE06 gave only about 12% of that inferred from measurements, and the meta-GGAs about 5%. It missed our check on the differences between one host's dopants. The array's shape matters. For 147 dopants in two shapes of cell, scaled to one concentration, r²SCAN's change of gap differed by a median of 0.012 eV (28% of it), and for one in ten by over 0.04 eV, or more than its own size. The edges are the host's own, at 0.56 of the way from Γ to Z and at Γ, and each is the mean of any states that the dopant splits, at one k-point of the cell. Its own states, a split-off one or another valley may lie further into the gap."], "members": [{"member": "3.12% of the Zn sites (7.7×10²⁰ cm⁻³)", "note": "It takes the site Zn 4a, beside 6 O. In r²SCAN, TASK and LAK it has a moment.", "r²SCAN": 0.02, "TASK": -0.002, "LAK": 0.022}, {"member": "6.25% of the Zn sites (1.5×10²¹ cm⁻³)", "note": "It takes the site Zn 4a, beside 6 O. In HSE06, r²SCAN, TASK and LAK it has a moment.", "HSE06": -0.061, "r²SCAN": 0.091, "TASK": 0.038, "LAK": 0.094}, {"member": "12.5% of the Zn sites (3.1×10²¹ cm⁻³)", "note": "It takes the site Zn 4a, beside 6 O. In HSE06, r²SCAN, TASK and LAK it has a moment. In HSE06, r²SCAN, TASK and LAK its effect on the Fermi level is uncertain. In HSE06, r²SCAN, TASK and LAK a band edge isn't well defined."}], "agreement": {"margin": 0.01, "all methods": {"on_each_member's_sign": {"agree": 0, "disagree": 1, "too_close_to_tell": 1}, "on_each_pair's_order": {"agree": 1, "disagree": 0}}, "TASK against r²SCAN": {"on_each_member's_sign": {"agree": 1, "disagree": 0, "too_close_to_tell": 1}, "on_each_pair's_order": {"agree": 1, "disagree": 0}, "mean_difference": -0.0375, "mean_absolute_difference_as_percent_of_the_mean_size": 67.6, "mean_absolute_difference_in_changes_between_members_as_percent_of_their_mean_size": 43.7}, "LAK against r²SCAN": {"on_each_member's_sign": {"agree": 2, "disagree": 0}, "on_each_pair's_order": {"agree": 1, "disagree": 0}, "mean_difference": 0.0025, "mean_absolute_difference_as_percent_of_the_mean_size": 4.5, "mean_absolute_difference_in_changes_between_members_as_percent_of_their_mean_size": 1.4}}}, {"quantity": "the change in the gap once the lattice is free, in eV", "methods_and_checks": ["Plane-wave PAW calculations in VASP 6.6.1 (our patched build) of ordered supercells with the undoped lattice, on r²SCAN's structures (with rVV10 in a layered host), with no spin–orbit coupling. Our own script unfolds their bands onto the host's. None of these functionals has the carriers' dynamical screening, which narrows a real doped crystal's gap, and only the hybrid has part of their exchange. The gap's narrowing by carriers missed our check: for Si in β-Ga₂O₃ and Zn in GaAs, HSE06 gave only about 12% of that inferred from measurements, and the meta-GGAs about 5%. It missed our check on the differences between one host's dopants. The array's shape matters. For 147 dopants in two shapes of cell, scaled to one concentration, r²SCAN's change of gap differed by a median of 0.012 eV (28% of it), and for one in ten by over 0.04 eV, or more than its own size. The edges are the host's own, at 0.56 of the way from Γ to Z and at Γ, and each is the mean of any states that the dopant splits, at one k-point of the cell. Its own states, a split-off one or another valley may lie further into the gap. To that is added the undoped host's change of gap, in r²SCAN, under the strain that would free the doped cell."], "members": [{"member": "3.12% of the Zn sites (7.7×10²⁰ cm⁻³)", "note": "It takes the site Zn 4a, beside 6 O. In r²SCAN, TASK and LAK it has a moment.", "r²SCAN": -0.014, "TASK": -0.035, "LAK": -0.012}, {"member": "6.25% of the Zn sites (1.5×10²¹ cm⁻³)", "note": "It takes the site Zn 4a, beside 6 O. In HSE06, r²SCAN, TASK and LAK it has a moment.", "HSE06": -0.129, "r²SCAN": 0.024, "TASK": -0.029, "LAK": 0.027}, {"member": "12.5% of the Zn sites (3.1×10²¹ cm⁻³)", "note": "It takes the site Zn 4a, beside 6 O. In HSE06, r²SCAN, TASK and LAK it has a moment. In HSE06, r²SCAN, TASK and LAK its effect on the Fermi level is uncertain. In HSE06, r²SCAN, TASK and LAK a band edge isn't well defined."}], "agreement": {"margin": 0.01, "all methods": {"on_each_member's_sign": {"agree": 1, "disagree": 1}, "on_each_pair's_order": {"agree": 0, "disagree": 0, "too_close_to_tell": 1}}, "TASK against r²SCAN": {"on_each_member's_sign": {"agree": 1, "disagree": 1}, "on_each_pair's_order": {"agree": 0, "disagree": 0, "too_close_to_tell": 1}, "mean_difference": -0.037, "mean_absolute_difference_as_percent_of_the_mean_size": 194.7, "mean_absolute_difference_in_changes_between_members_as_percent_of_their_mean_size": 84.2}, "LAK against r²SCAN": {"on_each_member's_sign": {"agree": 2, "disagree": 0}, "on_each_pair's_order": {"agree": 1, "disagree": 0}, "mean_difference": 0.0025, "mean_absolute_difference_as_percent_of_the_mean_size": 13.2, "mean_absolute_difference_in_changes_between_members_as_percent_of_their_mean_size": 2.6}}}, {"quantity": "the Fermi level's depth into the conduction band, in eV", "methods_and_checks": ["Plane-wave PAW calculations in VASP 6.6.1 (our patched build) of ordered supercells with the undoped lattice, on r²SCAN's structures (with rVV10 in a layered host), with no spin–orbit coupling. Our own script unfolds their bands onto the host's. The rise of the absorption edge, or of the Fermi level over the valence edge, missed our check: for 10 donors in oxides and GaN, HSE06's was always above the measured one, by a median of 0.24 eV, or 82%, and the meta-GGAs' by 0.23 to 0.29 eV. It had the right order in 39 of the 41 pairs of one lab's samples that differ by over 0.05 eV. Between two shapes of cell, for 120 donors and acceptors in r²SCAN, the dopant's effect on the Fermi level differed by a median of 0.006 eV (2% of its depth), and for one in ten by over 0.04 eV (9%). Its effect on the mass differed by under 4% of the mass for nine in ten."], "members": [{"member": "3.12% of the Zn sites (7.7×10²⁰ cm⁻³)", "note": "It takes the site Zn 4a, beside 6 O. In r²SCAN, TASK and LAK it has a moment.", "r²SCAN": 0.948, "TASK": 0.874, "LAK": 0.928}, {"member": "6.25% of the Zn sites (1.5×10²¹ cm⁻³)", "note": "It takes the site Zn 4a, beside 6 O. In HSE06, r²SCAN, TASK and LAK it has a moment.", "HSE06": 1.39, "r²SCAN": 1.329, "TASK": 1.249, "LAK": 1.316}, {"member": "12.5% of the Zn sites (3.1×10²¹ cm⁻³)", "note": "It takes the site Zn 4a, beside 6 O. In HSE06, r²SCAN, TASK and LAK it has a moment. In HSE06, r²SCAN, TASK and LAK its effect on the Fermi level is uncertain. In HSE06, r²SCAN, TASK and LAK a band edge isn't well defined.", "HSE06": 1.902, "r²SCAN": 1.774, "TASK": 1.678, "LAK": 1.765}], "agreement": {"margin": 0.03, "all methods": {"on_each_member's_sign": {"agree": 3, "disagree": 0}, "on_each_pair's_order": {"agree": 3, "disagree": 0}}, "TASK against r²SCAN": {"on_each_member's_sign": {"agree": 3, "disagree": 0}, "on_each_pair's_order": {"agree": 3, "disagree": 0}, "mean_difference": -0.0833, "mean_absolute_difference_as_percent_of_the_mean_size": 6.2, "mean_absolute_difference_in_changes_between_members_as_percent_of_their_mean_size": 2.7}, "LAK against r²SCAN": {"on_each_member's_sign": {"agree": 3, "disagree": 0}, "on_each_pair's_order": {"agree": 3, "disagree": 0}, "mean_difference": -0.014, "mean_absolute_difference_as_percent_of_the_mean_size": 1.0, "mean_absolute_difference_in_changes_between_members_as_percent_of_their_mean_size": 1.3}, "HSE06 against r²SCAN": {"on_each_member's_sign": {"agree": 2, "disagree": 0}, "on_each_pair's_order": {"agree": 1, "disagree": 0}, "mean_difference": 0.0945, "mean_absolute_difference_as_percent_of_the_mean_size": 6.1, "mean_absolute_difference_in_changes_between_members_as_percent_of_their_mean_size": 15.1}}}, {"quantity": "the electrons' optical mass, in free electron masses", "methods_and_checks": ["Plane-wave PAW calculations in VASP 6.6.1 (our patched build) of ordered supercells with the undoped lattice, on r²SCAN's structures (with rVV10 in a layered host), with no spin–orbit coupling. Our own script unfolds their bands onto the host's. The masses missed our check against measured plasma energies: for 10 pairs of host and dopant, HSE06's median error was 32%, and the meta-GGAs' 19 to 34%. In HSE06, Mo in In₂O₃ got no mass, and counts as a miss. P in Ge was within 1%, Sn in In₂O₃ about 10% too light, C in GaAs 45% too heavy, and Nb in SrTiO₃ 65% too light. Two labs' masses for Al in ZnO themselves differ by a factor of 1.8. Between two shapes of cell, for 120 donors and acceptors in r²SCAN, the dopant's effect on the Fermi level differed by a median of 0.006 eV (2% of its depth), and for one in ten by over 0.04 eV (9%). Its effect on the mass differed by under 4% of the mass for nine in ten."], "members": [{"member": "3.12% of the Zn sites (7.7×10²⁰ cm⁻³)", "note": "It takes the site Zn 4a, beside 6 O. In r²SCAN, TASK and LAK it has a moment.", "r²SCAN": 0.406, "TASK": 0.423, "LAK": 0.407}, {"member": "6.25% of the Zn sites (1.5×10²¹ cm⁻³)", "note": "It takes the site Zn 4a, beside 6 O. In HSE06, r²SCAN, TASK and LAK it has a moment.", "HSE06": 0.454, "r²SCAN": 0.487, "TASK": 0.501, "LAK": 0.482}, {"member": "12.5% of the Zn sites (3.1×10²¹ cm⁻³)", "note": "It takes the site Zn 4a, beside 6 O. In HSE06, r²SCAN, TASK and LAK it has a moment. In HSE06, r²SCAN, TASK and LAK its effect on the Fermi level is uncertain. In HSE06, r²SCAN, TASK and LAK a band edge isn't well defined.", "HSE06": 0.593, "r²SCAN": 0.653, "TASK": 0.693, "LAK": 0.641}], "agreement": {"margin": 0.05, "all methods": {"on_each_member's_sign": {"agree": 3, "disagree": 0}, "on_each_pair's_order": {"agree": 3, "disagree": 0}}, "TASK against r²SCAN": {"on_each_member's_sign": {"agree": 3, "disagree": 0}, "on_each_pair's_order": {"agree": 3, "disagree": 0}, "mean_difference": 0.0237, "mean_absolute_difference_as_percent_of_the_mean_size": 4.6, "mean_absolute_difference_in_changes_between_members_as_percent_of_their_mean_size": 10.5}, "LAK against r²SCAN": {"on_each_member's_sign": {"agree": 3, "disagree": 0}, "on_each_pair's_order": {"agree": 3, "disagree": 0}, "mean_difference": -0.00533, "mean_absolute_difference_as_percent_of_the_mean_size": 1.2, "mean_absolute_difference_in_changes_between_members_as_percent_of_their_mean_size": 5.3}, "HSE06 against r²SCAN": {"on_each_member's_sign": {"agree": 2, "disagree": 0}, "on_each_pair's_order": {"agree": 1, "disagree": 0}, "mean_difference": -0.0465, "mean_absolute_difference_as_percent_of_the_mean_size": 8.2, "mean_absolute_difference_in_changes_between_members_as_percent_of_their_mean_size": 16.3}}}, {"quantity": "the electrons' optical mass over that of the undoped host's rigid bands with as many, less one, in %", "methods_and_checks": ["Plane-wave PAW calculations in VASP 6.6.1 (our patched build) of ordered supercells with the undoped lattice, on r²SCAN's structures (with rVV10 in a layered host), with no spin–orbit coupling. Our own script unfolds their bands onto the host's. Between two shapes of cell, for 120 donors and acceptors in r²SCAN, the dopant's effect on the Fermi level differed by a median of 0.006 eV (2% of its depth), and for one in ten by over 0.04 eV (9%). Its effect on the mass differed by under 4% of the mass for nine in ten."], "members": [{"member": "3.12% of the Zn sites (7.7×10²⁰ cm⁻³)", "note": "It takes the site Zn 4a, beside 6 O. In r²SCAN, TASK and LAK it has a moment.", "r²SCAN": 2.0, "TASK": 2.0, "LAK": 2.0}, {"member": "6.25% of the Zn sites (1.5×10²¹ cm⁻³)", "note": "It takes the site Zn 4a, beside 6 O. In HSE06, r²SCAN, TASK and LAK it has a moment.", "HSE06": 1.0, "r²SCAN": 4.0, "TASK": 4.0, "LAK": 4.0}, {"member": "12.5% of the Zn sites (3.1×10²¹ cm⁻³)", "note": "It takes the site Zn 4a, beside 6 O. In HSE06, r²SCAN, TASK and LAK it has a moment. In HSE06, r²SCAN, TASK and LAK its effect on the Fermi level is uncertain. In HSE06, r²SCAN, TASK and LAK a band edge isn't well defined.", "HSE06": 6.0, "r²SCAN": 12.0, "TASK": 13.0, "LAK": 13.0}], "agreement": {"margin": 8.0, "all methods": {"on_each_member's_sign": {"agree": 0, "disagree": 0, "too_close_to_tell": 3}, "on_each_pair's_order": {"agree": 1, "disagree": 0, "too_close_to_tell": 2}}, "TASK against r²SCAN": {"on_each_member's_sign": {"agree": 1, "disagree": 0, "too_close_to_tell": 2}, "on_each_pair's_order": {"agree": 1, "disagree": 0, "too_close_to_tell": 2}, "mean_difference": 0.333, "mean_absolute_difference_as_percent_of_the_mean_size": null, "mean_absolute_difference_in_changes_between_members_as_percent_of_their_mean_size": null}, "LAK against r²SCAN": {"on_each_member's_sign": {"agree": 1, "disagree": 0, "too_close_to_tell": 2}, "on_each_pair's_order": {"agree": 1, "disagree": 0, "too_close_to_tell": 2}, "mean_difference": 0.333, "mean_absolute_difference_as_percent_of_the_mean_size": null, "mean_absolute_difference_in_changes_between_members_as_percent_of_their_mean_size": null}, "HSE06 against r²SCAN": {"on_each_member's_sign": {"agree": 0, "disagree": 0, "too_close_to_tell": 2}, "on_each_pair's_order": {"agree": 0, "disagree": 0, "too_close_to_tell": 1}, "mean_difference": -4.5, "mean_absolute_difference_as_percent_of_the_mean_size": null, "mean_absolute_difference_in_changes_between_members_as_percent_of_their_mean_size": null}}}, {"quantity": "the rise of the vertical absorption edge with electrons, at the undoped lattice, in eV", "methods_and_checks": ["Plane-wave PAW calculations in VASP 6.6.1 (our patched build) of ordered supercells with the undoped lattice, on r²SCAN's structures (with rVV10 in a layered host), with no spin–orbit coupling. Our own script unfolds their bands onto the host's. None of these functionals has the carriers' dynamical screening, which narrows a real doped crystal's gap, and only the hybrid has part of their exchange. The rise of the absorption edge, or of the Fermi level over the valence edge, missed our check: for 10 donors in oxides and GaN, HSE06's was always above the measured one, by a median of 0.24 eV, or 82%, and the meta-GGAs' by 0.23 to 0.29 eV. It had the right order in 39 of the 41 pairs of one lab's samples that differ by over 0.05 eV."], "members": [{"member": "3.12% of the Zn sites (7.7×10²⁰ cm⁻³)", "note": "It takes the site Zn 4a, beside 6 O. In r²SCAN, TASK and LAK it has a moment.", "r²SCAN": 0.957, "TASK": 0.855, "LAK": 0.94}, {"member": "6.25% of the Zn sites (1.5×10²¹ cm⁻³)", "note": "It takes the site Zn 4a, beside 6 O. In HSE06, r²SCAN, TASK and LAK it has a moment.", "HSE06": 1.311, "r²SCAN": 1.403, "TASK": 1.267, "LAK": 1.392}, {"member": "12.5% of the Zn sites (3.1×10²¹ cm⁻³)", "note": "It takes the site Zn 4a, beside 6 O. In HSE06, r²SCAN, TASK and LAK it has a moment. In HSE06, r²SCAN, TASK and LAK its effect on the Fermi level is uncertain. In HSE06, r²SCAN, TASK and LAK a band edge isn't well defined."}], "agreement": {"margin": 0.03, "all methods": {"on_each_member's_sign": {"agree": 2, "disagree": 0}, "on_each_pair's_order": {"agree": 1, "disagree": 0}}, "TASK against r²SCAN": {"on_each_member's_sign": {"agree": 2, "disagree": 0}, "on_each_pair's_order": {"agree": 1, "disagree": 0}, "mean_difference": -0.119, "mean_absolute_difference_as_percent_of_the_mean_size": 10.1, "mean_absolute_difference_in_changes_between_members_as_percent_of_their_mean_size": 7.6}, "LAK against r²SCAN": {"on_each_member's_sign": {"agree": 2, "disagree": 0}, "on_each_pair's_order": {"agree": 1, "disagree": 0}, "mean_difference": -0.014, "mean_absolute_difference_as_percent_of_the_mean_size": 1.2, "mean_absolute_difference_in_changes_between_members_as_percent_of_their_mean_size": 1.3}}}, {"quantity": "the lattice's mean linear strain over the dopants' density, in Å³", "methods_and_checks": ["r²SCAN in VASP 6.6.1 (our patched build): the stress of an ordered supercell, relaxed at the undoped lattice, over the host's stiffness. Against measured lattices, for 17 dopants in Si, Ge, diamond, GaAs, GaSb and two oxides, the median error in the strain over the dopants' density was 0.25 Å³, or 9%, with every sign right, which passed our check. In those oxides, Nb's in SrTiO₃ was 1% too large, and Sn's in In₂O₃ 37% too small. It has no layered host."], "members": [{"member": "3.12% of the Zn sites (7.7×10²⁰ cm⁻³)", "note": "It takes the site Zn 4a, beside 6 O. In r²SCAN, TASK and LAK it has a moment.", "r²SCAN": 3.42}, {"member": "6.25% of the Zn sites (1.5×10²¹ cm⁻³)", "note": "It takes the site Zn 4a, beside 6 O. In HSE06, r²SCAN, TASK and LAK it has a moment.", "r²SCAN": 3.39}, {"member": "12.5% of the Zn sites (3.1×10²¹ cm⁻³)", "note": "It takes the site Zn 4a, beside 6 O. In HSE06, r²SCAN, TASK and LAK it has a moment. In HSE06, r²SCAN, TASK and LAK its effect on the Fermi level is uncertain. In HSE06, r²SCAN, TASK and LAK a band edge isn't well defined.", "r²SCAN": 3.4}]}]}